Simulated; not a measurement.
{"formula": "Sc2Te3", "space_group": "R-3c", "property": "orbital make-up of the electronic states", "method": {"name": "r²SCAN+rVV10, with Löwdin's projections of the states", "program": "our DFT code", "known_error": "In our tests on 61 crystals, our DFT code and VASP agreed within 0.05 eV on a centre and 1 point on a share nine times in ten, but another choice of orbitals often changes a share by 10 to 60% of itself, and typically moves a centre by 0.1 eV, or by 0.3 for an early metal's d and 0.7 for a metal's p."}, "notes": ["Our DFT code projects the states on free atoms' orbitals, made orthogonal by Löwdin's method, and our own script averages over energy, so counts and shares are approximate.", "A shell's centre is the mean energy of the middle 80% of its filled states, over all its element's atoms, and its marks are the means around their 10% and 90% points. Its count includes its share of the bonds, so a formally empty shell has one too.", "Energies are from the valence-band top, and states are counted down to −17 eV. A shell may have gaps between its marks, so its centre is a mean and needn't be a level. Weight in a distant band can pull a mark far out, and the centre too.", "The shares of the highest filled and the lowest empty state are means over any states that are degenerate with them. Those within 0.3 eV can differ, since a flatter band nearby can outweigh that state.", "The rest of the states lies in shells that aren't named, such as most elements' outer s, or in no orbital, as between the atoms. Most metals' empty p shells aren't projected on, so their neighbours' counts and shares take in part of that weight.", "The d shell of Sc is wide enough to take in part of the neighbours' states, so its weight in the filled states can be too high.", "These states are calculated without spin–orbit coupling, which would split Te 5p.", "The remaining notes are on the crystal's structure and ground state.", "Without spin–orbit coupling, a narrow gap in r²SCAN+rVV10 of a compound of Sb, Te, Hg or Tl can be too wide as well as too narrow.", "With spin–orbit coupling a gap in r²SCAN+rVV10 is usually too narrow, so it needn't be nearer the real one than the gap without."], "structure": {"cell": {"a": 7.229, "c": 19.929}, "sites": [["Sc", "12c", 0, 0, 0.1605], ["Te", "18e", 0.3217, 0, 0.25]], "relaxed_in": "r²SCAN+rVV10", "starting_structure": "a calculated one from the Alexandria database"}, "values": {"filled_shells": {"Sc 3d": {"electrons_per_atom": 1.7, "centre_eV": -2.59, "lower_mark_eV": null, "upper_mark_eV": -1.2}, "Te 5s": {"electrons_per_atom": 1.8, "centre_eV": -11.02, "lower_mark_eV": -11.6, "upper_mark_eV": -10.4}, "Te 5p": {"electrons_per_atom": 4.7, "centre_eV": -2.6, "lower_mark_eV": -4.2, "upper_mark_eV": -1.1}}, "shares_within_0.3_eV_of_the_valence_band_top_percent": {"Te 5p": 88, "Sc 3d": 9, "the rest": 2}, "shares_within_0.3_eV_of_the_conduction_band_bottom_percent": {"Sc 3d": 89, "Te 5p": 5, "the rest": 5}, "shares_of_the_highest_filled_state_percent": {"Te 5p": 97, "Sc 3d": 1, "the rest": 2}, "shares_of_the_lowest_empty_state_percent": {"Sc 3d": 84, "Te 5p": 6, "the rest": 10}}, "ground_state": {"method": "r²SCAN+rVV10", "program": "our DFT code", "energy_above_hull_meV_per_atom": 37, "magnetic_order": "none"}, "notes_on_the_results": {"notes": ["Part of Sc 3d lies far down, among the s bands, which pull its lower mark down to −7.2 eV, so that isn't given as a value.", "The remaining notes are on the crystal's structure and ground state.", "The crystal lies 37 meV per atom above another structure of this formula, a measured one (COD 9008008) in space group Fddd."]}, "run_times": {"this_property": ["Our DFT code, r²SCAN+rVV10 single point with density of states (10 atoms, 5×5×5 k-mesh, 10×10×10 k-mesh for the density of states): 21 s on 16 vCPUs (AMD EPYC)."]}}